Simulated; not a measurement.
{"formula": "SrNiF5", "space_group": "P2_12_12_1", "property": "electric field gradients and quadrupole couplings", "method": {"name": "r²SCAN+U (U = 2.4 eV on Ni)", "program": "our DFT code", "known_error": "In our tests on 74 crystals, none a known magnet or with a U, 83 quadrupole couplings lay typically 10% from the measured ones, but small ones can be far off, and in four salts with nearly degenerate d orbitals Fe's Mössbauer splittings were mostly 1.6 to 3 times too large."}, "notes": ["The gradients are for atoms at rest. Vzz is the tensor's principal value of largest size. A coupling is the size of eQVzz/h, for the isotope's tabulated quadrupole moment Q (Stone, IAEA, INDC(NDS)-0833, 2021). A site's number counts its element's sites in the structure's order.", "The gradient at Ni is less sure than the known error says. In our repeats of gradients over 0.3 × 10²¹ V/m² that passed our other checks, our DFT code's and VASP's sizes differed by over a quarter at 17 of 48 sites of Ni and 12 of 44 of Ir, against 4% of all others.", "The gradients are those of the magnetic state, whose order, uneven filling of the orbitals or slight distortion can give a site a gradient or an asymmetry that the structure's symmetry forbids. Where it makes a site's atoms differ, the largest is given. An NQR line leaves out the hyperfine field of that order, which would split it.", "The remaining notes are on the crystal's structure and ground state.", "In our tests on five chlorides and bromides, the gap in r²SCAN with a U was up to 1.5 eV too narrow. We have tested no fluoride, whose gap may be several eV too narrow.", "r²SCAN+U can choose the wrong magnetic order, or give one to a crystal that really has none."], "caution": "Some of these results are doubtful; see the notes after them.", "values": {"sites": {"Sr": {"Vzz_1e21_V_per_m2": 2.76, "asymmetry": 0.82, "isotope": "87Sr", "quadrupole_coupling_size_MHz": 20.3, "highest_NQR_line_MHz": 3.2}, "Ni": {"Vzz_1e21_V_per_m2": -10.5, "asymmetry": 0.24, "Vzz_axis": "towards a neighbouring F", "isotope": "61Ni", "quadrupole_coupling_size_MHz": 41.0, "highest_NQR_line_MHz": 20.7}, "F1": {"Vzz_1e21_V_per_m2": 16.8, "asymmetry": 0.3}, "F2": {"Vzz_1e21_V_per_m2": 14.4, "asymmetry": 0.12}, "F3": {"Vzz_1e21_V_per_m2": 15.2, "asymmetry": 0.25}, "F4": {"Vzz_1e21_V_per_m2": 7.58, "asymmetry": 0.32}, "F5": {"Vzz_1e21_V_per_m2": 15.7, "asymmetry": 0.07}}}, "structure": {"cell": {"a": 4.819, "b": 5.472, "c": 13.24}, "sites": [["Sr", "4a", 0.2572, 0.1391, 0.339], ["Ni", "4a", 0.1686, 0.8749, 0.5859], ["F", "4a", 0.0111, 0.1222, 0.5188], ["F", "4a", 0.1106, 0.3782, 0.8222], ["F", "4a", 0.0533, 0.1231, 0.9917], ["F", "4a", 0.1483, 0.8978, 0.1774], ["F", "4a", 0.1891, 0.3774, 0.1564]], "relaxed_in": "r²SCAN+U (U = 2.4 eV on Ni)", "starting_structure": "a guess, made by putting other elements into another crystal's structure, and relaxing or resizing it with learned potentials"}, "ground_state": {"method": "r²SCAN+U", "program": "our DFT code", "energy_above_hull_meV_per_atom": 0, "magnetic_order": "ferromagnetic"}, "notes_on_the_results": {"notes": ["By Löwdin's projections, Ni's d orbitals hold 7.97 electrons, and dxy + dx²−y² − (dxz + dyz)/2 − dz² is −0.38, with z along the axis of Vzz. These counts move charge from anions to cations, so they compare only between sites with like neighbours, and to about 0.03 electron. A positive imbalance makes Vzz more positive, but uneven p orbitals, which aren't counted, often outweigh it.", "Where the asymmetry is near 1, Vzz's sign and axis say little.", "The remaining notes are on the crystal's structure and ground state.", "The electrons with a U may settle in several states, and this is the lowest that a search found in this cell."]}, "run_times": {"this_property": ["Our DFT code, r²SCAN+U single point with electric field gradients (28 atoms, 128 k-points, spin-polarised): 1.8 min on 16 vCPUs (Intel Xeon).", "Our DFT code, r²SCAN+U single point (28 atoms, 128 k-points, spin-polarised): 1.9 min on 16 vCPUs (Intel Xeon).", "Together these used 59 vCPU-minutes."]}}